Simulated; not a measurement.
{"formula": "Rb2NaVF6", "space_group": "R-3m", "property": "shifts of the vibrations at Γ with pressure", "method": {"name": "harmonic modes at Γ, from force constants by displacements in r²SCAN+U, in cells with 2% less and more volume, with the shape and atoms relaxed, in the same magnetic order", "program": "The DFT code, with our own scripts for the modes and their slopes", "known_error": "We haven't tested a magnet's slopes against measurement, but in 14 insulators without moments, half of 62 measured slopes, all under 10 cm⁻¹ per GPa, were met within 0.4."}, "notes": ["A Grüneisen parameter is −d ln ν/d ln V, and a slope is that times the frequency over the bulk modulus, both at zero pressure and 0 K.", "In our tests, two codes' Grüneisen parameters differed by up to 0.15 for lines above 170 cm⁻¹, and mostly by up to 0.4 for those from 90 to 150, and none under 90 was compared. For a line near 90 cm⁻¹ that pressure softens fast, they were −5.9 and −4.4.", "Polar modes are taken at their transverse frequencies.", "The remaining notes are on the crystal's structure and ground state.", "In our tests on five chlorides and bromides, the gap in r²SCAN with a U was up to 1.5 eV too narrow. We have tested no fluoride, whose gap may be several eV too narrow.", "r²SCAN+U can choose the wrong magnetic order, or give one to a crystal that really has none.", "With a U, an order of the d orbitals can distort a crystal far more than it really does."], "caution": "The crystal's structure or ground state is in some doubt; see the notes after the results.", "structure": {"cell": {"a": 5.963, "c": 14.672}, "sites": [["Rb", "6c", 0, 0, 0.2492], ["Na", "3a", 0, 0, 0], ["V", "3b", 0, 0, 0.5], ["F", "18h", 0.1539, 0.8461, 0.577]], "relaxed_in": "r²SCAN+U (U = 1 eV on V)", "starting_structure": "a measured one from the Crystallography Open Database"}, "values": {"highest_mode_slope_cm-1_per_GPa": 9.1, "highest_mode_gruneisen_parameter": 0.82, "least_gruneisen_parameter_of_modes_from_50_cm-1": 0.52, "modes": [{"frequency_cm-1": 88, "symmetry": "Eg", "allowed_in": "Raman", "gruneisen_parameter": 1.9, "slope_cm-1_per_GPa": 3.5, "kinetic_energy_and_motion": "F 88%; turns VF₆ groups"}, {"frequency_cm-1": 91, "symmetry": "A2g", "allowed_in": "neither Raman nor infrared", "gruneisen_parameter": 1.9, "slope_cm-1_per_GPa": 3.7, "kinetic_energy_and_motion": "F 100%; turns VF₆ groups"}, {"frequency_cm-1": 92, "symmetry": "A1g", "allowed_in": "Raman", "gruneisen_parameter": 2.2, "slope_cm-1_per_GPa": 4.2, "kinetic_energy_and_motion": "Rb 100%"}, {"frequency_cm-1": 92, "symmetry": "Eg", "allowed_in": "Raman", "gruneisen_parameter": 2.0, "slope_cm-1_per_GPa": 3.9, "kinetic_energy_and_motion": "Rb 88%"}, {"frequency_cm-1": 110, "symmetry": "A2u", "allowed_in": "infrared", "gruneisen_parameter": 2.7, "slope_cm-1_per_GPa": 6.3, "kinetic_energy_and_motion": "Rb 52%, F 32%"}, {"frequency_cm-1": 111, "symmetry": "Eu", "allowed_in": "infrared", "gruneisen_parameter": 2.6, "slope_cm-1_per_GPa": 6.1, "kinetic_energy_and_motion": "Rb 52%, F 30%"}, {"frequency_cm-1": 173, "symmetry": "Eu", "allowed_in": "infrared", "gruneisen_parameter": 0.83, "slope_cm-1_per_GPa": 3.0, "kinetic_energy_and_motion": "F 99%; bends VF₆ groups"}, {"frequency_cm-1": 202, "symmetry": "A1u", "allowed_in": "neither Raman nor infrared", "gruneisen_parameter": 0.72, "slope_cm-1_per_GPa": 3.0, "kinetic_energy_and_motion": "F 100%; bends VF₆ groups"}, {"frequency_cm-1": 216, "symmetry": "A2u", "allowed_in": "infrared", "gruneisen_parameter": 1.86, "slope_cm-1_per_GPa": 8.4, "kinetic_energy_and_motion": "Na 75%, F 25%"}, {"frequency_cm-1": 218, "symmetry": "Eu", "allowed_in": "infrared", "gruneisen_parameter": 2.03, "slope_cm-1_per_GPa": 9.2, "kinetic_energy_and_motion": "Na 77%, F 22%"}, {"frequency_cm-1": 246, "symmetry": "Eg", "allowed_in": "Raman", "gruneisen_parameter": 0.53, "slope_cm-1_per_GPa": 2.8, "kinetic_energy_and_motion": "F 100%; bends VF₆ groups"}, {"frequency_cm-1": 247, "symmetry": "A1g", "allowed_in": "Raman", "gruneisen_parameter": 0.52, "slope_cm-1_per_GPa": 2.7, "kinetic_energy_and_motion": "F 100%; bends VF₆ groups"}, {"frequency_cm-1": 282, "symmetry": "A2u", "allowed_in": "infrared", "gruneisen_parameter": 1.09, "slope_cm-1_per_GPa": 6.4, "kinetic_energy_and_motion": "F 53%, V 32%; bends VF₆ groups"}, {"frequency_cm-1": 290, "symmetry": "Eu", "allowed_in": "infrared", "gruneisen_parameter": 1.0, "slope_cm-1_per_GPa": 6.1, "kinetic_energy_and_motion": "F 61%, V 28%; bends VF₆ groups"}, {"frequency_cm-1": 327, "symmetry": "Eg", "allowed_in": "Raman", "gruneisen_parameter": 1.55, "slope_cm-1_per_GPa": 10.6, "kinetic_energy_and_motion": "F 100%; stretches V–F antisymmetrically"}, {"frequency_cm-1": 491, "symmetry": "A2u", "allowed_in": "infrared", "gruneisen_parameter": 0.98, "slope_cm-1_per_GPa": 10.1, "kinetic_energy_and_motion": "F 59%, V 41%; stretches V–F antisymmetrically"}, {"frequency_cm-1": 499, "symmetry": "Eu", "allowed_in": "infrared", "gruneisen_parameter": 0.92, "slope_cm-1_per_GPa": 9.6, "kinetic_energy_and_motion": "F 55%, V 45%; stretches V–F antisymmetrically"}, {"frequency_cm-1": 531, "symmetry": "A1g", "allowed_in": "Raman", "gruneisen_parameter": 0.82, "slope_cm-1_per_GPa": 9.1, "kinetic_energy_and_motion": "F 100%; stretches V–F symmetrically"}], "bulk_modulus_GPa": 48, "percent_change_of_axes_for_1_percent_of_volume": {"a": 0.33, "c": 0.33}}, "ground_state": {"method": "r²SCAN+U", "program": "dft", "energy_above_hull_meV_per_atom": 0, "magnetic_order": "ferromagnetic", "kind_of_order_is_decided_in_this_method": false}, "notes_on_the_results": {"notes": ["A separate calculation of its harmonic spectrum, by frozen waves, found no imaginary mode at its own wavevectors.", "The remaining notes are on the crystal's structure and ground state.", "The crystal's structure is within 0.1 Å of space group Fm-3m.", "The crystal's relaxation began in space group Fm-3m with 10 atoms in the primitive cell, and didn't keep that symmetry.", "The magnetic order is undecided, since the lowest states are too close to rank with confidence.", "The gap depends on the order: in r²SCAN+U and on the same k-points, another state, with opposed spins and no net moment, has a gap that is 0.06 eV wider."]}, "run_times": {"this_property": ["r²SCAN+U relaxation in a fixed cell, 5 runs (10 atoms, 320 k-points, spin-polarised): from 11 s (1 step) to 21 s (3 steps) on 16 vCPUs (AMD EPYC), summing to 69 s.", "r²SCAN+U finite-difference Γ-point phonons with their ground state, 3 runs (10 atoms, 98 k-points, spin-polarised): 39 to 79 s each on 16 vCPUs, summing to 3.1 min.", "Together these used 67 vCPU-minutes."]}}